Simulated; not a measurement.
{"formula": "LiCu2BP2O8(OH)2", "space_group": "P2_12_12_1", "property": "relaxed structure and formation energy", "method": {"name": "r²SCAN", "program": "dft", "known_error": "On oxides and halides in our tests, it missed measured formation enthalpies by 0.07 eV per atom and volumes by 1% on average. Its competing phases and elements may have used any of our builds. Put on one zero, their energies agreed within 0.13 meV per atom in nine of ten, but about one magnetic run in fifty ended in another state."}, "notes": ["The hull is built from a list of measured and predicted phases of these elements, in the same method. Most of those were relaxed by a learned potential and then loosely by DFT, which in a few left the potential's cell as it was.", "In our tests the cohesive energies of 22 transition metals missed by 0.4 eV per atom on average, and a compound carries its elements' errors in proportion.", "A label such as Cu1 counts that element's sites, in the structure's order.", "r²SCAN can choose the wrong magnetic order, or give one to a crystal that really has none."], "caution": "Some of these results are doubtful; see the notes after them.", "values": {"formation_energy_eV_per_atom": -1.89, "energy_above_hull_meV_per_atom": 0, "cohesive_energy_eV_per_atom": 4.97, "band_gap_eV": 1.63, "gap_is_direct": false, "least_direct_gap_eV": 1.66, "density_g_per_cm3": 3.33, "volume_Å3_per_atom": 10.23, "magnetic_order": "antiferromagnetic", "kind_of_order_is_decided_in_this_method": true, "net_moment_μB_per_formula_unit": 0.0, "dimensions_of_bonding": 3, "is_polar": false, "nearest_neighbours_Å": {"H–O": 0.98, "B–O": 1.46, "P–O": 1.53, "Cu–O": 1.91, "Li–O": 1.91}, "neighbours": {"Li": "4 O (2 at 1.91, 1 at 1.95 and 1 at 2.00 Å) [LiO₄, with angles of 86 to 136°]", "Cu1": "5 O (4 at 1.94 to 1.96 and 1 at 2.52 Å)", "Cu2": "5 O at 1.91 to 2.18 Å [CuO₅ trigonal bipyramid]", "H1 and H2": "1 O at 0.98 Å, facing 1 O at 1.78 to 1.82 Å (O–H···O 165 to 169°)", "B": "4 O (2 at 1.46 and 2 at 1.48 Å)", "P1 and P2": "4 O at 1.53 to 1.57 Å", "O1, O4 and O10": "1 P at 1.53 to 1.54 Å, 1 Li at 1.91 to 1.95 Å and 1 Cu at 1.92 to 1.96 Å", "O2 and O6": "1 B at 1.46 to 1.48 Å and 1 P at 1.56 to 1.57 Å (B–O–P 126 to 128°)", "O3 and O9": "1 H at 0.98 Å, 1 B at 1.46 to 1.48 Å and 1 Cu at 1.94 to 1.95 Å (B–O–Cu 121 to 122°)", "O5": "1 P at 1.53 Å and 1 Cu at 1.91 Å (P–O–Cu 131°)", "O7": "1 P at 1.54 Å and 2 Cu at 2.01 Å", "O8": "1 P at 1.53 Å, 1 Li at 2.00 Å and 2 Cu at 2.18 and 2.52 Å"}, "shortest_distances_of_other_pairs_Å": {"Li–Cu": 2.81, "Cu–Cu": 3.06, "Li–Li": 3.67}, "lowest_mixture_of_other_formulas": [{"formula": "Li2CuP2O7", "space_group": "C2/c", "share_of_atoms": 0.333, "formation_energy_eV_per_atom": -2.226, "structure_is_from": "the Materials Project"}, {"formula": "Cu9O2(PO4)4(OH)2", "space_group": "P-1", "share_of_atoms": 0.315, "formation_energy_eV_per_atom": -1.475, "structure_is_from": "the Materials Project"}, {"formula": "H3BO3", "space_group": "P3_2", "share_of_atoms": 0.217, "formation_energy_eV_per_atom": -1.61, "structure_is_from": "the Materials Project"}, {"formula": "BPO4", "space_group": "I-4", "share_of_atoms": 0.118, "formation_energy_eV_per_atom": -2.48, "structure_is_from": "the Materials Project"}, {"formula": "CuB2O4", "space_group": "I-42d", "share_of_atoms": 0.017, "formation_energy_eV_per_atom": -2.092, "structure_is_from": "the Materials Project"}], "energy_above_that_mixture_meV_per_atom": -7}, "measured": ["Measured at an unlisted temperature: a = 5.319 Å, b = 7.935 Å and c = 17.464 Å (Yang et al., Dalton Transactions, 2013; COD 7021321). The relaxed volume is 0.1% smaller. In the measured cell, the relaxed fractional coordinates put every atom but H within 0.05 Å of its measured place, and every H within 0.22 Å. A measured place of H is often rough, above all where it was found with X-rays, which hardly see H and put it too near the atom that it is bonded to.", "Measured on LiCu2BP2O8(OH)2 (monoclinic): density 3.528 g/cm³ (single crystal, X-ray density).", "Measured: volume 10.24 Å³/atom (296 K, diffraction)."], "structure": {"cell": {"a": 5.323, "b": 7.923, "c": 17.457}, "sites": [["Li", "4a", 0.2382, 0.1303, 0.4525], ["Cu", "4a", 0.0347, 0.8234, 0.1573], ["Cu", "4a", 0.0554, 0.163, 0.0181], ["H", "4a", 0.0501, 0.1343, 0.1785], ["H", "4a", 0.1114, 0.1633, 0.7594], ["B", "4a", 0.219, 0.4156, 0.7654], ["P", "4a", 0.0643, 0.4944, 0.908], ["P", "4a", 0.2436, 0.5395, 0.6196], ["O", "4a", 0.0107, 0.5196, 0.5685], ["O", "4a", 0.0246, 0.4327, 0.8239], ["O", "4a", 0.0273, 0.5404, 0.2932], ["O", "4a", 0.0691, 0.6052, 0.1074], ["O", "4a", 0.1306, 0.289, 0.1086], ["O", "4a", 0.1494, 0.5364, 0.7047], ["O", "4a", 0.1913, 0.3508, 0.9528], ["O", "4a", 0.1931, 0.0361, 0.5581], ["O", "4a", 0.2266, 0.2437, 0.7358], ["O", "4a", 0.2367, 0.6499, 0.9076]], "relaxed_in": "r²SCAN", "before_relaxation": {"source": "a measured one from the Crystallography Open Database", "space_group": "P2_12_12_1", "cell": {"a": 5.319, "b": 7.935, "c": 17.464}, "sites": [["Li", "4a", 0.2423, 0.1352, 0.4529], ["Cu", "4a", 0.0357, 0.8269, 0.1566], ["Cu", "4a", 0.051, 0.1608, 0.0196], ["H", "4a", 0.0324, 0.1168, 0.186], ["H", "4a", 0.1249, 0.1645, 0.7602], ["B", "4a", 0.2181, 0.4115, 0.7643], ["P", "4a", 0.0606, 0.4916, 0.9069], ["P", "4a", 0.246, 0.536, 0.6187], ["O", "4a", 0.0161, 0.5164, 0.5667], ["O", "4a", 0.0211, 0.431, 0.8226], ["O", "4a", 0.0292, 0.542, 0.2929], ["O", "4a", 0.0671, 0.608, 0.1065], ["O", "4a", 0.128, 0.2932, 0.1079], ["O", "4a", 0.1488, 0.5324, 0.7037], ["O", "4a", 0.1834, 0.3483, 0.9521], ["O", "4a", 0.1984, 0.0348, 0.5601], ["O", "4a", 0.2253, 0.2406, 0.7353], ["O", "4a", 0.2334, 0.6466, 0.9076]]}}, "notes_on_the_results": {"notes": ["DFT reaches this structure both by itself and after a learned potential has taken the relaxation's first steps. No distortion of lower symmetry was looked for, except any that an order of spins or orbitals brings, so the crystal may be unstable against one.", "Through its 4 O, Li shares edges with 2 Cu, and corners with 1 Cu and 4 P. Through its 5 O, Cu1 shares an edge with 1 Li, and corners with 1 Li, 1 Cu (Cu–O–Cu 101°), 2 B and 3 P. Through its 5 O, Cu2 shares an edge with 1 Li, and corners with 3 Cu (Cu–O–Cu 99 to 101°) and 5 P. Through its 4 O, B shares corners with 2 Cu and 2 P. Through its 4 O, P1 shares corners with 2 Li, 5 Cu and 1 B. Through its 4 O, P2 shares corners with 2 Li, 3 Cu and 1 B.", "The formation energy is relative to bcc Li, fcc Cu, H₂ molecules, α-rhombohedral B, black P (measured enthalpies usually start from red P or else from white P, which lies higher) and O₂ molecules.", "Another structure of this formula, a measured one (COD 2221594) in space group C2/c, lies 8 meV per atom above the crystal.", "The relaxed crystal is itself among the listed phases, one from the Materials Project, and the Materials Project or the COD lists a sample in its space group.", "In rougher runs, whose k-points may differ, another magnetic order lies only 1.8 meV per Cu above the one that is given, and has a gap in r²SCAN that is about 0.3 eV narrower.", "The band gap is indirect, from the zone-boundary point k = (0.5, 0, 0.5) to the zone-boundary point k = (0, 0.5, 0.5). The least direct gap lies at the zone-boundary point k = (0.5, 0, 0.5). Here k is in the reciprocal axes of the conventional cell.", "Without a U, the gap in r²SCAN of a compound with moments on an open d shell can be several times too narrow."]}, "run_times": {"relaxation_and_ground_state": ["The learned potential PET-MAD, first guess at the structure, which DFT may not use (72 atoms): 37 s on 4 vCPUs (AMD EPYC).", "r²SCAN single point, 47 runs (spin-polarised): from 14 s (72 atoms, 12 k-points, light settings) to 2.1 min (72 atoms, 64 k-points) on 16 vCPUs (AMD EPYC), summing to 22 min.", "r²SCAN single point (72 atoms, 12 k-points, light settings): 35 s on 4 vCPUs (AMD EPYC).", "r²SCAN relaxation, 2 runs (72 atoms, spin-polarised, 8 steps): 47 s (8 k-points) and 71 s (12 k-points) on 16 vCPUs (AMD EPYC).", "r²SCAN single point with band energies, 2 runs (72 atoms, 64 k-points, spin-polarised): 2.2 min (bands at 28 k-points) and 2.6 min (bands at 42 k-points) on 16 vCPUs (AMD EPYC).", "Together these used 7.8 vCPU-hours."]}}